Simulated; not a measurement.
{"formula": "KNa4BiO5", "space_group": "C2/m", "property": "Bader charges", "method": {"name": "r²SCAN, with Bader's analysis of the density", "program": "our DFT code", "known_error": "In our tests on over 100 crystals, our DFT code's and VASP's mean charges of an element differed by 0.01 e in the median, and by about 0.3 e at most, in perchlorates, where our DFT code's match a calculation with all the electrons."}, "notes": ["A Bader charge is not an oxidation state: in a salt it's usually smaller, and in an alloy it also counts how the atoms share the space.", "Our own script averages the atoms' charges, and gives any maximum of the density on a bond between two like atoms of a non-metal or metalloid to those atoms.", "The values leave out spin–orbit coupling.", "The remaining notes are on the crystal's structure and ground state.", "The gap in r²SCAN is typically 20 to 30% too narrow, by our tests."], "structure": {"cell": {"a": 10.932, "b": 4.513, "c": 7.228, "beta": 106.86}, "sites": [["K", "2a", 0, 0, 0], ["Na", "4i", 0.3138, 0, 0.222], ["Na", "4i", 0.3179, 0, 0.628], ["Bi", "2c", 0, 0, 0.5], ["O", "2d", 0, 0.5, 0.5], ["O", "4i", 0.1405, 0, 0.3538], ["O", "4i", 0.1471, 0, 0.7675]], "relaxed_in": "r²SCAN", "starting_structure": "a calculated one, made by putting other elements into a structure from the Materials Project or the Crystallography Open Database and relaxing it with the learned potential PET-OMat"}, "values": {"mean_charges_e": {"K": 0.81, "Na": 0.86, "Bi": 2.45, "O": -1.34}, "mean_basin_volumes_Å3": {"K": 21.6, "Na": 9.0, "Bi": 13.5, "O": 18.7}}, "ground_state": {"method": "r²SCAN", "program": "our DFT code", "energy_above_hull_meV_per_atom": 36, "magnetic_order": "none"}, "notes_on_the_results": {"notes": ["The basins leave out 3% of the cell, where the density is under 0.001 electrons per bohr³."]}, "run_times": {"this_property": ["Our DFT code, r²SCAN single point with Bader charges (11 atoms, 240 k-points): 29 s on 4 vCPUs (Intel Xeon)."]}}